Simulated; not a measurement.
{"formula": "Na2NpBr6", "space_group": "P4_2/mnm", "property": "band gap", "method": {"name": "HSE06, without phonons or spin–orbit coupling", "program": "dft", "known_error": "We have no test on such magnets, and in our tests on four magnetic dioxides of actinides HSE06 missed the measured gap by 0.3 eV on average."}, "notes": ["The least direct gap is taken within one spin.", "Spin–orbit coupling, which is left out, splits a partly filled f shell, and may change this gap markedly.", "The remaining notes are on the crystal's structure and ground state.", "A partly filled 5f shell has several states in r²SCAN, and a calculation can end in one that is up to 0.1 eV per atom above the lowest, with another gap and another ranking of the magnetic orders.", "The ground state's moments on neptunium are the spins alone, without the orbital moments that spin–orbit coupling brings. The real moments on neptunium, and their order, may be quite different, or they may vanish.", "r²SCAN puts the filled 5f levels of neptunium too high and the empty ones too low, so the real gap may be much wider than r²SCAN's, as it was by 1.5 to 2 eV in our tests of three dioxides.", "r²SCAN+rVV10 can choose the wrong magnetic order, or give one to a crystal that really has none."], "caution": "The crystal's structure or ground state is in some doubt; see the notes after the results.", "values": {"band_gap_eV": 2.77, "gap_type": "indirect", "valence_top_at": "Γ", "conduction_bottom_at": "R", "least_direct_gap_eV": 2.81, "least_direct_gap_at": "Γ", "band_gap_with_spin_orbit_eV": null}, "structure": {"cell": {"a": 6.755, "c": 12.831}, "sites": [["Na", "4e", 0, 0, 0.334], ["Np", "2a", 0, 0, 0], ["Br", "4f", 0.2895, 0.2895, 0], ["Br", "8j", 0.3042, 0.3042, 0.3405]], "relaxed_in": "r²SCAN+rVV10", "starting_structure": "a calculated one from the Open Quantum Materials Database"}, "ground_state": {"method": "r²SCAN+rVV10", "program": "dft", "energy_above_hull_meV_per_atom": 18, "band_gap_eV": 1.06, "band_gap_with_spin_orbit_eV": 1.48, "magnetic_order": "ferromagnetic", "kind_of_order_is_decided_in_this_method": false}, "notes_on_the_results": {"notes": ["Both edges belong to the majority spin.", "HSE06 with spin–orbit coupling isn't set up here for magnets. The change that the coupling makes in r²SCAN+rVV10 would leave a gap of 3.18 eV, but what it does to this partly filled shell there needn't hold in HSE06.", "The remaining notes are on the crystal's structure and ground state.", "The crystal lies 18 meV per atom above another structure of this formula, one built by analogy in space group P-3m1.", "The magnetic order is undecided, since the lowest states are too close to rank with confidence.", "A distortion to a lower symmetry shifts atoms by up to 0.02 Å, which is averaged out in the structure that is given."]}, "run_times": {"this_property": ["HSE06 single point with band energies (18 atoms, 16 k-points, bands at 4 k-points, spin-polarised): 7.9 min on 16 vCPUs (Intel Xeon).", "HSE06 single point with band energies (18 atoms, 16 k-points, bands at 4 k-points, spin-polarised): 3.4 min on 32 vCPUs (Intel Xeon).", "PBEsol+U single point, 2 runs (18 atoms, 8 k-points, spin-polarised): 24 s to 2.8 min each on 4 vCPUs (Intel Xeon).", "PBEsol+U search for the lowest filling of the orbitals (18 atoms, 8 k-points, spin-polarised, light settings): 14 min on 4 vCPUs (Intel Xeon).", "Together these used 5.1 vCPU-hours."]}}